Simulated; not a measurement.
{"formula": "Ca2P2S6", "space_group": "P2_1/c", "property": "point defect", "of": {"defect": "Br on S's site", "site": ["S", "4e", 0.3832, 0.0067, 0.7592]}, "method": {"name": "DD-RSH-CAM supercell at one k-point, with the atoms held where r²SCAN left them after a search in PBEsol, and corrected for its size", "program": "VASP 6.6.1, with our DFT code for the band gap and the permittivities, and pydefect 0.10.1 for the correction", "known_error": "Seventeen donors' levels were 0.19 eV from measured ones on average, but the six deeper than 0.1 eV were 0.4 off and the worst 1.7."}, "notes": ["Only the nearest neighbours are listed, so longer bonds may be left out.", "The remaining notes are on the crystal's structure and ground state.", "The gap in r²SCAN is typically 20 to 30% too narrow, by our tests."], "values": {"host_band_gap_eV": 4.93, "stable_charges": [1, -1], "further_charges_may_be_stable": true, "transition_levels": [{"charges": "+1/-1", "above_valence_band_eV": 2.63, "below_conduction_band_eV": 2.3}]}, "structure": {"cell": {"a": 6.575, "b": 7.316, "c": 11.135, "beta": 124.07}, "sites": [["Ca", "4e", 0.2134, 0.1193, 0.2525], ["P", "4e", 0.1351, 0.6087, 0.0659], ["S", "4e", 0.0797, 0.1937, 0.9324], ["S", "4e", 0.2748, 0.6933, 0.9531], ["S", "4e", 0.3832, 0.0067, 0.7592]], "relaxed_in": "r²SCAN", "starting_structure": "a calculated one from the Materials Project"}, "ground_state": {"method": "r²SCAN", "program": "our DFT code", "energy_above_hull_meV_per_atom": 0, "magnetic_order": "none"}, "notes_on_the_results": {"notes": ["Charges from +1 to −1 were calculated, in a supercell of 60 atoms whose images lie 9.8 Å apart. There, at one mean-value k-point, away from Γ, VASP relaxed ten defect structures with PBEsol, and then, with r²SCAN, the best at each charge that the defect held. A relaxation stops, often at its first step in the second functional, once it is predicted to gain under 4 meV more in the first or 8 meV in the second, and that gain is counted. One that runs out of steps may have up to 50 meV left. The size correction (after Kumagai and Oba) uses a static permittivity of 8.8 to 11.6 by axis. Of three sites it is on the one that is lowest at a charge of +1, by 0.01 and 0.01 eV in PBEsol. Its other charges were started only there, and on another site its levels may differ.", "VASP then ran DD-RSH-CAM on three of the defect's structures and on the perfect cell, with the atoms held. Those are the states that were stable in r²SCAN or might become so, and the hybrid hasn't tested any other charge. The valence-band top is the perfect cell's highest level, moved by r²SCAN's step from its k-point to the true top, and the gap of 4.9 eV is DD-RSH-CAM's by our DFT code. DD-RSH-CAM's share of exact exchange falls from 100% at short range to 20% at long range, which is the inverse of the crystal's electronic permittivity, and is half way between at 0.4 Å.", "As the Fermi level rises through the gap, the defect's charge goes from +1 to −1. (+1/−1) lies 2.63 eV above the valence-band top and 2.30 eV below the conduction-band bottom. It takes more than one electron at once, but there the charge 0 lies 0.05 eV higher, so near that a negative U isn't shown.", "Counting from the valence-band top, the study from r²SCAN's energies, in HSE06's gap of 4.2 eV, has (+1/0) at 2.22 eV; (0/−1) at 2.29 eV. That puts (+1/0) 2.00 eV and (0/−1) 1.94 eV below HSE06's conduction-band bottom.", "At a charge of +1, it has 1 P at 2.32 Å, where S had 1 P at 2.02 Å. At a charge of −1, it has 2 Ca at 2.81 to 2.97 Å, 1 P at 3.01 Å and 4 S at 3.17 to 3.42 Å, where S had 1 P at 2.02 Å, 2 Ca at 2.88 to 2.94 Å and 2 S at 3.49 to 3.58 Å, and lies 0.9 Å off the site."]}, "run_times": {"this_property": ["Our DFT code, r²SCAN DFPT permittivity and Born charges with their ground state (20 atoms, 24 k-points, further k-points of its own for the field's response): 18 s on 16 vCPUs (AMD EPYC).", "Our DFT code, RPA@r²SCAN dielectric matrix at one q-point with its ground state (20 atoms, 2 k-points, 1,851 empty bands, 150 eV screening cutoff): 75 s on 16 vCPUs (AMD EPYC).", "Our DFT code, DD-RSH-CAM single point (20 atoms, 12 k-points): 67 s on 16 vCPUs (AMD EPYC).", "Our DFT code, DD-RSH-CAM's screened stand-in single point with band energies (20 atoms, 12 k-points, bands at 3 k-points): 1.8 min on 16 vCPUs (AMD EPYC).", "Our DFT code, r²SCAN single point (20 atoms, 24 k-points): 10 s on 4 vCPUs (AMD EPYC).", "Our DFT code, HSE06 single point with band energies (20 atoms, 12 k-points, bands at 3 k-points): 85 s on 16 vCPUs (AMD EPYC).", "Our DFT code, r²SCAN single point with band energies (20 atoms, 54 k-points, bands at 4 k-points): 8 s on 16 vCPUs (AMD EPYC).", "Our DFT code, r²SCAN DFPT Γ-point phonons, permittivity and Born charges with their ground state (20 atoms, 24 k-points, further k-points of its own for the field's response): 45 s on 16 vCPUs (AMD EPYC).", "pydefect, finite-size charge corrections, 11 runs: 2 to 3 s each on 4 vCPUs, summing to 24 s.", "Its runs, timed or not, include those on the perfect crystal, and the semilocal search for the defect's structures."]}}